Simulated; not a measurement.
{"material": "NiAl(110) on PbF₂(111) (fluorite structure)", "family": "metal films on ceramics with which they would react", "design": {"metal": "NiAl(110)", "substrate": "PbF2(111)"}, "interface": "NiAl(110) on PbF₂(111) (fluorite structure)", "metal_structure": "caesium chloride", "model": "A clean film on a clean face, at 0 K. It is strained to a common cell with at least six of its atoms to a layer, and never to a smaller one or a multiple of that, even where the two lattices match, so it usually meets the face at many different sites. The work of adhesion is the work to part them, or twice the metal's surface energy if that is less. The contact angle follows from it by the Young–Dupré equation.", "method": "r²SCAN+rVV10 with PAW at 450 eV, in the DFT code. The learned potential PET-MAD searched for the face's reconstruction and the film's placing, and DFT relaxed the lowest that it found, with the ceramic's lower half held and the film's outer layers rigid. There is no dipole correction. Each material's crystal and surface energy, and an insulator's band edges, were calculated once beforehand, and aren't among this design's timed runs.", "check_against_measurements": {"summary": "This method failed its check. On 45 pairs that would react, changes in the work of adhesion were 1.3 J/m² from those of liquid drops, mostly read at second hand, where 0.45 was allowed and predicting none gives 0.94. Under half of the large changes had the right sign. The drops' works were divided by 0.78, for temperature. A real drop lies on the products of its reaction, while this film lies on the unreacted crystal. The angle was not scored, and the height and any barrier are unchecked.", "properties": {}}, "known_limit": "The work to part is the strained film's, while the metal's surface energy is the unstrained one. The contact angle, the cap on the work of adhesion and any interface energy therefore mix the two, and may be biased where the strain changes the film's area by over 5%, as it does in this cell. The size of that bias wasn't calculated.", "warnings": ["There is no spin–orbit coupling, which weakens the bonds of metallic bismuth, and lowers the conduction edge of a compound of lead or bismuth.", "The film is perfectly ordered, and none of its elements is let gather at a face. Its contact angle is only formal."], "work_of_adhesion_J_per_m2": 0.78, "work_to_part_J_per_m2": 0.78, "work_to_part_before_sides_relax_J_per_m2": 1.2, "work_to_part_by_PET_MAD_J_per_m2": 0.43, "given_back_as_sides_relax_J_per_m2": {"film": 0.08, "ceramic": 0.34}, "contact_angle_degrees": 128, "metal_surface_energy_J_per_m2": 2.0, "ceramic_surface_energy_mean_of_both_faces_J_per_m2": 0.38, "first_layer_above_highest_ceramic_atom_angstrom": 2.03, "first_layer_to_nearest_ceramic_atom": {"Al–F": {"least_angstrom": 1.79, "mean_angstrom": 2.94, "film_atoms": 11, "film_atoms_near_the_least": 4, "near_means_within_angstrom": 0.35}, "Al–Pb": {"least_angstrom": 3.4, "mean_angstrom": 3.63, "film_atoms": 11, "film_atoms_near_the_least": 9, "near_means_within_angstrom": 0.35}, "Ni–F": {"least_angstrom": 3.0, "mean_angstrom": 3.51, "film_atoms": 11, "film_atoms_near_the_least": 5, "near_means_within_angstrom": 0.35}, "Ni–Pb": {"least_angstrom": 3.46, "mean_angstrom": 3.83, "film_atoms": 11, "film_atoms_near_the_least": 5, "near_means_within_angstrom": 0.35}}, "in_the_top_angstrom_of_a_cell_of_the_bare_face": "1 F and 1 Pb", "area_angstrom2": 120.2, "film_principal_strains": [0.0047, -0.0579], "angle_as_laid_between_film_shortest_in_plane_bond_and_face_shortest_repeat_degrees": 7.6, "k_mesh": [3, 2, 1], "electron_barrier_with_HSE06_edges_eV": 2.05, "ceramic_HSE06_gap_on_its_mesh_eV": 5.75, "barrier_range_over_the_middle_atoms_eV": 0.86, "barrier_definition": "The bulk's HSE06 conduction edge, lined up on the electrostatic potential at the slab's middle atoms, less the slab's r²SCAN+rVV10 Fermi level. The range is the span of those atoms' line-ups. That span is between single sites of a thin, relaxed slab, and isn't the mean's error. In 173 test designs the innermost atoms alone moved the mean by at most about 0.25 eV.", "bulk_HSE06_and_r2SCAN_edges_seconds_on_16_CPUs": 18, "crystals": ["PbF₂ is indexed in Fm-3m, with a = 5.891 Å, as DFT relaxed it. It started from the Crystallography Open Database's entry 9014557, which PET-MAD relaxed first.", "NiAl is indexed in Pm-3m, with a = 2.857 Å, as DFT relaxed it. It started from the Crystallography Open Database's entry 9008802, which PET-MAD relaxed first."], "structure_relaxed_by_PET_MAD": {"cell_angstrom": [[8.331, 0.0, 0.0], [0.0, 14.429, 0.0], [0.0, 0.0, 28.017]], "elements": ["F", "F", "F", "F", "F", "F", "F", "F", "Pb", "Pb", "Pb", "Pb", "Pb", "Pb", "Pb", "Pb", "F", "F", "F", "F", "F", "F", "F", "F", "F", "F", "F", "F", "F", "F", "F", "F", "Pb", "Pb", "Pb", "Pb", "Pb", "Pb", "Pb", "Pb", "F", "F", "F", "F", "F", "F", "F", "F", "F", "F", "F", "F", "F", "F", "F", "F", "Pb", "Pb", "Pb", "Pb", "Pb", "Pb", "Pb", "Pb", "F", "F", "F", "F", "F", "F", "F", "F", "Al", "Al", "Al", "Al", "Al", "Al", "Al", "Al", "Al", "Al", "Al", "Ni", "Ni", "Ni", "Ni", "Ni", "Ni", "Ni", "Ni", "Ni", "Ni", "Ni", "Al", "Al", "Al", "Al", "Al", "Al", "Al", "Al", "Al", "Al", "Al", "Ni", "Ni", "Ni", "Ni", "Ni", "Ni", "Ni", "Ni", "Ni", "Ni", "Ni", "Al", "Al", "Al", "Al", "Al", "Al", "Al", "Al", "Al", "Al", "Al", "Ni", "Ni", "Ni", "Ni", "Ni", "Ni", "Ni", "Ni", "Ni", "Ni", "Ni", "Al", "Al", "Al", "Al", "Al", "Al", "Al", "Al", "Al", "Al", "Al", "Ni", "Ni", "Ni", "Ni", "Ni", "Ni", "Ni", "Ni", "Ni", "Ni", "Ni"], "positions_angstrom": [[4.164, 9.618, 5.5], [6.246, 13.226, 5.5], [4.164, 2.404, 5.5], [6.246, 6.011, 5.5], [8.329, 9.618, 5.5], [2.081, 13.226, 5.5], [8.329, 2.404, 5.5], [2.081, 6.011, 5.5], [2.078, 8.414, 6.155], [4.161, 12.021, 6.155], [2.078, 1.2, 6.155], [4.161, 4.807, 6.155], [6.244, 8.414, 6.155], [8.326, 12.021, 6.155], [6.244, 1.2, 6.155], [8.326, 4.807, 6.155], [8.33, 7.213, 7.05], [2.082, 10.821, 7.05], [8.33, 14.428, 7.05], [2.082, 3.606, 7.05], [4.164, 7.213, 7.05], [6.247, 10.821, 7.05], [4.164, 14.428, 7.05], [6.247, 3.606, 7.05], [2.081, 8.416, 8.611], [4.163, 12.023, 8.611], [2.081, 1.201, 8.611], [4.163, 4.808, 8.611], [6.246, 8.416, 8.611], [8.329, 12.023, 8.611], [6.246, 1.201, 8.611], [8.329, 4.808, 8.611], [0.0, 7.215, 9.525], [2.083, 10.822, 9.525], [0.0, 0.0, 9.525], [2.083, 3.607, 9.525], [4.165, 7.215, 9.525], [6.248, 10.822, 9.525], [4.165, 0.0, 9.525], [6.248, 3.607, 9.525], [4.186, 9.594, 10.44], [6.244, 13.269, 10.46], [4.114, 2.398, 10.424], [6.281, 5.971, 10.386], [8.35, 9.626, 10.531], [2.064, 13.262, 10.435], [8.31, 2.46, 10.451], [2.152, 5.972, 10.403], [8.446, 6.77, 12.021], [2.252, 10.878, 12.068], [8.075, 14.772, 12.21], [1.944, 3.534, 12.21], [4.286, 6.966, 12.096], [6.041, 10.997, 12.072], [4.161, 14.509, 12.15], [6.123, 3.435, 12.154], [4.278, 9.643, 12.983], [6.209, 13.178, 12.969], [3.999, 2.377, 12.929], [6.34, 6.123, 12.973], [8.481, 9.706, 13.015], [2.12, 13.095, 12.91], [8.172, 2.469, 13.013], [2.199, 6.072, 12.929], [2.104, 8.365, 12.898], [4.13, 12.015, 13.676], [1.845, 0.965, 14.092], [4.546, 4.515, 14.2], [6.433, 8.426, 12.896], [8.302, 12.097, 12.765], [5.949, 1.568, 14.227], [8.493, 5.311, 14.253], [10.876, 12.342, 16.315], [7.1, 11.014, 16.293], [11.618, 9.68, 16.317], [10.153, 15.008, 15.873], [6.334, 13.609, 16.364], [9.392, 17.564, 16.402], [5.617, 16.212, 16.02], [8.587, 20.147, 16.006], [13.145, 18.892, 15.988], [7.844, 22.802, 16.303], [12.396, 21.519, 16.312], [13.15, 11.646, 16.427], [9.361, 10.354, 16.378], [5.571, 9.051, 16.416], [12.378, 14.31, 16.502], [8.627, 13.021, 16.416], [11.696, 16.899, 16.512], [7.902, 15.585, 16.533], [10.873, 19.563, 16.536], [7.071, 18.199, 16.533], [10.106, 22.121, 16.444], [6.334, 20.841, 16.468], [12.778, 12.963, 18.433], [8.992, 11.662, 18.4], [13.533, 10.353, 18.415], [12.027, 15.593, 18.458], [8.238, 14.267, 18.451], [11.262, 18.223, 18.459], [7.486, 16.909, 18.469], [10.506, 20.868, 18.457], [6.711, 19.542, 18.443], [9.741, 9.048, 18.409], [5.955, 22.171, 18.429], [11.259, 11.01, 18.451], [7.474, 9.696, 18.453], [12.015, 22.82, 18.469], [10.506, 13.64, 18.442], [6.725, 12.312, 18.474], [9.765, 16.232, 18.452], [5.966, 14.962, 18.42], [8.982, 18.904, 18.437], [13.536, 17.567, 18.394], [8.228, 21.494, 18.432], [12.777, 20.176, 18.418], [10.886, 12.321, 20.497], [7.1, 11.009, 20.497], [11.644, 9.697, 20.497], [10.129, 14.944, 20.497], [6.342, 13.632, 20.497], [9.372, 17.568, 20.497], [5.585, 16.256, 20.497], [8.614, 20.191, 20.497], [13.158, 18.879, 20.497], [7.857, 22.815, 20.497], [12.401, 21.503, 20.497], [13.158, 11.665, 20.497], [9.372, 10.353, 20.497], [5.585, 9.041, 20.497], [12.401, 14.288, 20.497], [8.614, 12.977, 20.497], [11.644, 16.912, 20.497], [7.857, 15.6, 20.497], [10.886, 19.535, 20.497], [7.1, 18.224, 20.497], [10.129, 22.159, 20.497], [6.342, 20.847, 20.497], [12.78, 12.977, 22.517], [8.993, 11.665, 22.517], [13.537, 10.353, 22.517], [12.022, 15.6, 22.517], [8.236, 14.288, 22.517], [11.265, 18.224, 22.517], [7.478, 16.912, 22.517], [10.508, 20.847, 22.517], [6.721, 19.535, 22.517], [9.75, 9.041, 22.517], [5.964, 22.159, 22.517], [11.265, 11.009, 22.517], [7.478, 9.697, 22.517], [12.022, 22.815, 22.517], [10.508, 13.632, 22.517], [6.721, 12.321, 22.517], [9.75, 16.256, 22.517], [5.964, 14.944, 22.517], [8.993, 18.879, 22.517], [13.537, 17.568, 22.517], [8.236, 21.503, 22.517], [12.78, 20.191, 22.517]]}, "structure_relaxed_by_DFT": {"cell_angstrom": [[8.331, 0.0, 0.0], [0.0, 14.429, 0.0], [0.0, 0.0, 28.017]], "elements": ["F", "F", "F", "F", "F", "F", "F", "F", "Pb", "Pb", "Pb", "Pb", "Pb", "Pb", "Pb", "Pb", "F", "F", "F", "F", "F", "F", "F", "F", "F", "F", "F", "F", "F", "F", "F", "F", "Pb", "Pb", "Pb", "Pb", "Pb", "Pb", "Pb", "Pb", "F", "F", "F", "F", "F", "F", "F", "F", "F", "F", "F", "F", "F", "F", "F", "F", "Pb", "Pb", "Pb", "Pb", "Pb", "Pb", "Pb", "Pb", "F", "F", "F", "F", "F", "F", "F", "F", "Al", "Al", "Al", "Al", "Al", "Al", "Al", "Al", "Al", "Al", "Al", "Ni", "Ni", "Ni", "Ni", "Ni", "Ni", "Ni", "Ni", "Ni", "Ni", "Ni", "Al", "Al", "Al", "Al", "Al", "Al", "Al", "Al", "Al", "Al", "Al", "Ni", "Ni", "Ni", "Ni", "Ni", "Ni", "Ni", "Ni", "Ni", "Ni", "Ni", "Al", "Al", "Al", "Al", "Al", "Al", "Al", "Al", "Al", "Al", "Al", "Ni", "Ni", "Ni", "Ni", "Ni", "Ni", "Ni", "Ni", "Ni", "Ni", "Ni", "Al", "Al", "Al", "Al", "Al", "Al", "Al", "Al", "Al", "Al", "Al", "Ni", "Ni", "Ni", "Ni", "Ni", "Ni", "Ni", "Ni", "Ni", "Ni", "Ni"], "positions_angstrom": [[4.164, 9.618, 5.5], [6.246, 13.226, 5.5], [4.164, 2.404, 5.5], [6.246, 6.011, 5.5], [8.329, 9.618, 5.5], [2.081, 13.226, 5.5], [8.329, 2.404, 5.5], [2.081, 6.011, 5.5], [2.078, 8.414, 6.155], [4.161, 12.021, 6.155], [2.078, 1.2, 6.155], [4.161, 4.807, 6.155], [6.244, 8.414, 6.155], [8.326, 12.021, 6.155], [6.244, 1.2, 6.155], [8.326, 4.807, 6.155], [8.33, 7.213, 7.05], [2.082, 10.821, 7.05], [8.33, 14.428, 7.05], [2.082, 3.606, 7.05], [4.164, 7.213, 7.05], [6.247, 10.821, 7.05], [4.164, 14.428, 7.05], [6.247, 3.606, 7.05], [2.081, 8.416, 8.611], [4.163, 12.023, 8.611], [2.081, 1.201, 8.611], [4.163, 4.808, 8.611], [6.246, 8.416, 8.611], [8.329, 12.023, 8.611], [6.246, 1.201, 8.611], [8.329, 4.808, 8.611], [0.0, 7.215, 9.525], [2.083, 10.822, 9.525], [0.0, 0.0, 9.525], [2.083, 3.607, 9.525], [4.165, 7.215, 9.525], [6.248, 10.822, 9.525], [4.165, 0.0, 9.525], [6.248, 3.607, 9.525], [4.179, 9.649, 10.445], [6.204, 13.215, 10.418], [4.122, 2.371, 10.383], [6.127, 5.934, 10.279], [8.363, 9.698, 10.306], [2.109, 13.265, 10.441], [8.316, 2.391, 10.38], [2.231, 5.934, 10.267], [8.362, 5.197, 11.653], [2.141, 10.547, 12.145], [7.953, 14.817, 12.11], [2.043, 3.397, 12.08], [4.201, 7.099, 12.102], [6.239, 10.668, 12.148], [4.233, 14.516, 12.114], [6.064, 3.427, 12.052], [4.271, 9.582, 12.816], [6.273, 13.123, 12.811], [3.996, 2.284, 12.93], [6.36, 5.983, 12.703], [8.353, 9.636, 12.762], [2.062, 12.957, 12.817], [8.167, 2.563, 12.831], [2.134, 5.882, 12.705], [1.363, 7.879, 11.955], [4.166, 11.943, 12.597], [1.826, 0.907, 13.892], [4.571, 4.563, 14.051], [6.832, 8.064, 11.86], [8.337, 12.092, 12.046], [6.054, 1.563, 14.105], [8.493, 6.014, 14.145], [10.935, 12.383, 16.127], [7.144, 11.067, 16.112], [11.673, 9.745, 16.139], [10.199, 15.051, 15.683], [6.388, 13.652, 16.19], [9.432, 17.627, 16.186], [5.688, 16.259, 15.872], [8.63, 20.222, 15.918], [13.188, 18.932, 15.819], [7.888, 22.875, 16.155], [12.427, 21.564, 16.12], [13.199, 11.706, 16.28], [9.411, 10.406, 16.263], [5.621, 9.088, 16.266], [12.427, 14.351, 16.325], [8.681, 13.065, 16.266], [11.734, 16.937, 16.331], [7.96, 15.624, 16.388], [10.915, 19.593, 16.37], [7.126, 18.256, 16.359], [10.164, 22.204, 16.318], [6.357, 20.898, 16.343], [12.817, 13.018, 18.267], [9.034, 11.713, 18.242], [13.574, 10.395, 18.252], [12.068, 15.639, 18.28], [8.271, 14.309, 18.29], [11.306, 18.256, 18.281], [7.529, 16.956, 18.295], [10.553, 20.903, 18.286], [6.758, 19.581, 18.274], [9.789, 9.094, 18.263], [6.002, 22.211, 18.276], [11.303, 11.064, 18.267], [7.519, 9.747, 18.266], [12.066, 22.86, 18.274], [10.543, 13.696, 18.24], [6.759, 12.351, 18.287], [9.806, 16.276, 18.266], [6.005, 15.015, 18.233], [9.031, 18.936, 18.283], [13.582, 17.61, 18.202], [8.277, 21.53, 18.222], [12.819, 20.208, 18.234], [10.917, 12.359, 20.322], [7.13, 11.047, 20.322], [11.674, 9.735, 20.322], [10.16, 14.982, 20.322], [6.373, 13.67, 20.322], [9.402, 17.606, 20.322], [5.616, 16.294, 20.322], [8.645, 20.229, 20.322], [13.189, 18.918, 20.322], [7.888, 22.853, 20.322], [12.432, 21.541, 20.322], [13.189, 11.703, 20.322], [9.402, 10.391, 20.322], [5.616, 9.079, 20.322], [12.432, 14.326, 20.322], [8.645, 13.015, 20.322], [11.674, 16.95, 20.322], [7.888, 15.638, 20.322], [10.917, 19.573, 20.322], [7.13, 18.262, 20.322], [10.16, 22.197, 20.322], [6.373, 20.885, 20.322], [12.81, 13.015, 22.342], [9.024, 11.703, 22.342], [13.568, 10.391, 22.342], [12.053, 15.638, 22.342], [8.266, 14.326, 22.342], [11.296, 18.262, 22.342], [7.509, 16.95, 22.342], [10.538, 20.885, 22.342], [6.752, 19.573, 22.342], [9.781, 9.079, 22.342], [5.994, 22.197, 22.342], [11.296, 11.047, 22.342], [7.509, 9.735, 22.342], [12.053, 22.853, 22.342], [10.538, 13.67, 22.342], [6.752, 12.359, 22.342], [9.781, 16.294, 22.342], [5.994, 14.982, 22.342], [9.024, 18.918, 22.342], [13.568, 17.606, 22.342], [8.266, 21.541, 22.342], [12.81, 20.229, 22.342]]}, "notes_on_the_results": {"warnings": ["The ceramic's top, from which the height is taken, is at its highest F, and 0.60 Å above the bare face's. Of the atoms in its outer 1 Å, 4 of 8 F have risen by 0.34 to 0.60 Å, 4 of 8 F have sunk by 0.95 to 1.69 Å and 3 of 8 Pb have sunk by 0.13 to 0.19 Å. The rest have kept their heights within 0.1 Å.", "By PET-MAD's energies of known phases, these two would react, by 0.36 eV an atom. This is their contact before any new phase has grown."]}, "run_times": ["search of a film's placings with PET-MAD (160 atoms): 118 s on 16 vCPUs (Intel Xeon).", "r²SCAN+rVV10 relaxation of a slab, 6 runs (72 to 160 atoms): 40 to 4,809 s each on 16 vCPUs (AMD EPYC, Intel Xeon).", "r²SCAN+rVV10 levels of a slab (160 atoms): 124 s on 16 vCPUs (AMD EPYC)."]}